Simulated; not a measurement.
{"formula": "MnCo5Zn6", "space_group": "Immm", "property": "magnetic ground state among collinear orders", "method": {"name": "r²SCAN", "program": "dft", "known_error": "On metals of V to Ni other than oxides and halides in our tests, it told rightly whether a magnet has a net moment or is an antiferromagnet in 82 of 96, made strong magnets' net moments 14% too large on average, and gave moments to 13 of 22 that have no magnetic order. Its competing phases and elements may have used any of our builds. Put on one zero, their energies agreed within 0.13 meV per atom in nine of ten, but about one magnetic run in fifty ended in another state."}, "notes": ["The moments are spins alone, and a site's is that within a sphere whose radius is about 0.4 of its atom's shortest bond.", "A label such as Co1 counts that element's sites, in the structure's order.", "r²SCAN puts the magnetic metals Cr, Fe and Co too low in energy beside many of their compounds, so one that has been made can seem unstable, most of all where that element is among its competing phases.", "Plain r²SCAN's moments in the antiferromagnetic metals that we tested were about right where the measured ones are large, but 1 to 2 μB too high where those are about 2 μB or less. Plain r²SCAN also gives moments, small or large, to many metals that have no magnetic order."], "caution": "Some of these results are doubtful; see the notes after them.", "values": {"magnetic_order": "antiferromagnetic", "kind_of_order_is_decided_in_this_method": true, "net_moment_μB_per_formula_unit": 0.0, "site_moments_μB": {"Mn": [3.57, -3.57], "Co1": [1.81, -1.81], "Co2": [1.88, -1.88], "Co3": [1.74, -1.74]}, "list_of_orders": [{"order": "the ground state's order (spins opposed in none of the Co2–Co3 pairs at 2.50 Å, none of the Co1–Co2 pairs at 2.53 Å, none of the Co3–Mn pairs at 2.58 Å and all of the Co1–Mn pairs at 3.91 Å)", "energy_meV_per_magnetic_atom": -16.1}, {"order": "parallel spins", "energy_meV_per_magnetic_atom": 0}, {"order": "spins opposed in none of the Co2–Co3 pairs at 2.50 Å, all of the Co1–Co2 pairs at 2.53 Å, none of the Co3–Mn pairs at 2.58 Å and none of the Co1–Mn pairs at 3.91 Å", "energy_meV_per_magnetic_atom": 69}, {"order": "spins opposed in all of the Co2–Co3 pairs at 2.50 Å, none of the Co1–Co2 pairs at 2.53 Å, none of the Co3–Mn pairs at 2.58 Å and all of the Co1–Mn pairs at 3.91 Å", "energy_meV_per_magnetic_atom": 80}, {"order": "Co opposed to Mn (spins opposed in none of the Co2–Co3 pairs at 2.50 Å, none of the Co1–Co2 pairs at 2.53 Å, all of the Co3–Mn pairs at 2.58 Å and all of the Co1–Mn pairs at 3.91 Å)", "energy_meV_per_magnetic_atom": 100}]}, "structure": {"cell": {"a": 3.181, "b": 7.89, "c": 11.846}, "sites": [["Mn", "2a", 0, 0, 0], ["Co", "2d", 0.5, 0, 0.5], ["Co", "4i", 0, 0, 0.3356], ["Co", "4j", 0.5, 0, 0.1735], ["Zn", "4h", 0, 0.2433, 0.5], ["Zn", "8l", 0, 0.2489, 0.1665]], "relaxed_in": "r²SCAN", "starting_structure": "a calculated one from the Alexandria database"}, "ground_state": {"method": "r²SCAN", "program": "dft", "energy_above_hull_meV_per_atom": 48}, "notes_on_the_results": {"notes": ["By their coarse meshes of k-points, the list's energies can be several meV off.", "The crystal's relaxation moved far from the starting structure.", "Spins are parallel out to 3.89 Å, and opposed in all of the Co1–Mn pairs at 3.94 Å and in all of the Co2–Co3 pairs at 3.95 Å. The spins form alternating (010) layers, 3.9 Å apart.", "This is the lowest state found from 33 collinear starts. The list's distances and energies, per Mn or Co atom, are from rougher runs with fewer k-points, on the structure relaxed from parallel spins. With the two compared states relaxed and with the full k-points, this state lies 20 meV per Mn or Co atom below parallel spins. The list leaves out further states, from +76 up."]}}